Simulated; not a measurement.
{"formula": "TiO2", "space_group": "I4_1/amd", "property": "vacancy", "of": {"defect": "O vacancy", "charge": 0}, "method": {"name": "r²SCAN supercell, relaxed in a fixed cell", "program": "dft", "known_error": "In 25 pure metals the vacancy's energy was 0.3 eV from the measured one on average and up to 1.1 eV off, and O's in twelve oxides 0.8 eV and up to 1.9; no alloy or metallic compound was checked, and of magnetic compounds only two oxides, whose O vacancies were 0.3 and 0.9 eV too high."}, "notes": ["It is in a supercell of 96 atoms that repeats every 10.7 Å.", "In the compound the chemical potential of O is at most its element's, and wherever it is lower, the vacancy costs less by as much.", "This functional tends to spread electrons that may really be localised, with a distortion and a deep level, and no starting structure was made to localise one.", "Only the neutral defect was calculated, though in a crystal with a gap a charged one may cost less.", "The remaining notes are on the crystal's structure and ground state.", "The gap in r²SCAN is typically 20 to 30% too narrow, by our tests."], "caution": "Some of these results are doubtful; see the notes after them.", "values": {"formation_energy_with_its_atom_put_in_its_element_eV": 4.4, "the_same_with_no_atom_moved_eV": 5.68, "element_as": "O₂ molecules", "change_of_net_moment_muB": 0.0}, "structure": {"origin_choice": 2, "cell": {"a": 3.778, "c": 9.584}, "sites": [["Ti", "4a", 0, 0.75, 0.125], ["O", "8e", 0, 0.25, 0.0823]], "relaxed_in": "r²SCAN", "starting_structure": "a measured one from the Crystallography Open Database"}, "ground_state": {"method": "r²SCAN", "program": "dft", "energy_above_hull_meV_per_atom": 0, "magnetic_order": "none"}, "notes_on_the_results": {"notes": ["Relaxing moves the nearest atoms: 3 Ti by 0.24 Å outwards on average. The only distance that shortens by 0.4 Å or more, to under 3.6 Å, is O–O, from 3.78 to 3.32 Å.", "The crystal's gap in r²SCAN is 2.53 eV, and the vacancy leaves 2.0 electrons in the conduction band or near it. Electrons or holes crowd the band of so small a cell, and an estimate of that, 0.54 eV, has been taken off the energy. Even so, the vacancy's energy can lie 0.5 eV from a lone one's.", "A learned potential (PET-OMat) gave DFT its first guess, and found no other low minimum by pushing the atoms around this vacancy. From the undistorted crystal, DFT reached the same energy."]}, "run_times": {"this_property": ["The learned potential PET-OMat, relaxations of a supercell with a vacancy (95 atoms, 1 defect position): 83 s on 16 vCPUs (AMD EPYC).", "r²SCAN relaxation in a fixed cell, 5 runs (9 k-points): from 2.0 min (96 atoms, 5 steps) to 15 min (95 atoms, spin-polarised, 10 steps) on 16 vCPUs (AMD EPYC), summing to 36 min.", "r²SCAN single point, 6 runs (95 atoms): from 24 s (9 k-points) to 5.9 min (9 k-points, spin-polarised) on 16 vCPUs, summing to 14 min.", "r²SCAN single point, 2 runs (6 atoms): 2 s (144 k-points) and 4 s (256 k-points) on 4 vCPUs (AMD EPYC).", "Together these used 14 vCPU-hours.", "Its runs, timed or not, include those on the perfect crystal, but not any shared ones behind its element's energy."]}}